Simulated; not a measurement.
{"formula": "Sr2ZnGe2O7", "space_group": "P-42_1m", "property": "Seebeck coefficient against doping and temperature", "of": {"carriers": "holes"}, "method": {"name": "Boltzmann equation at a constant relaxation time, on HSE06's bands with spin–orbit coupling, as our own script fitted them to its levels and r²SCAN's", "program": "The DFT code and BoltzTraP2 26.3.1", "known_error": "In our only tests with gaps over 1 eV in r²SCAN, on three oxides and TiCoSb, whose gaps reach 2.2 eV, it fell short of all 14 measured coefficients, typically by a third. Our checks add no k-points between the lines that a note describes, so a value can occasionally be off by several times what they show, above all where many bands cross near an edge, as in a supercell."}, "notes": ["Each mass is that of one parabolic band with as many holes and the same conductivity or Seebeck coefficient.", "The values without an axis are for grains of all orientations side by side.", "While one sign of carrier conducts, the coefficient depends on how the relaxation time changes with energy, and not on its length. The second set of values has scattering in proportion to the density of states, which in doped crystals missed measurements by more, nearly always falling short, and sometimes had the wrong sign.", "Doping only moves the Fermi level in the static crystal's bands, which is crude at 10²¹ per cm³. Phonon drag and polarons are left out, and whether the crystal can be so doped or so heated isn't calculated.", "The remaining notes are on the crystal's structure and ground state.", "The gap in r²SCAN is typically 20 to 30% too narrow, by our tests."], "caution": "Some of these results are doubtful; see the notes after them.", "values": {"net_doping_per_cm3": [1e+18, 1e+19, 1e+20, 1e+21], "seebeck_coefficient_microvolt_per_K": {"300 K": [756, 558, 361, 174], "600 K": [830, 632, 434, 238], "900 K": [864, 665, 467, 269]}, "seebeck_coefficient_with_scattering_by_density_of_states_microvolt_per_K": {"300 K": [681, 483, 288, 115], "600 K": [798, 600, 402, 213], "900 K": [849, 651, 453, 258]}, "seebeck_coefficient_by_axis_microvolt_per_K": {"a": {"300 K": [758, 560, 363, 177], "600 K": [832, 634, 436, 239], "900 K": [866, 667, 469, 271]}, "c": {"300 K": [753, 555, 357, 165], "600 K": [826, 627, 429, 233], "900 K": [859, 660, 462, 264]}}, "conductivity_over_relaxation_time_1e18_per_ohm_m_s": {"300 K": [0.005, 0.05, 0.49, 4.2], "600 K": [0.003, 0.03, 0.29, 2.8], "900 K": [0.0023, 0.023, 0.23, 2.2]}, "conductivity_over_relaxation_time_by_axis_1e18_per_ohm_m_s": {"a": {"300 K": [0.0053, 0.053, 0.52, 4.4], "600 K": [0.0032, 0.032, 0.32, 3.0], "900 K": [0.0025, 0.025, 0.25, 2.4]}, "c": {"300 K": [0.0044, 0.043, 0.43, 3.6], "600 K": [0.0025, 0.025, 0.25, 2.3], "900 K": [0.0019, 0.019, 0.18, 1.8]}}, "fermi_level_below_the_valence_band_top_eV": {"300 K": [-0.17, -0.11, -0.05, 0.02], "600 K": [-0.4, -0.28, -0.16, -0.04], "900 K": [-0.64, -0.47, -0.29, -0.1]}, "conductivity_mass_in_electron_masses": {"300 K": [5.7, 5.7, 5.8, 6.8], "600 K": [9.5, 9.5, 9.6, 10], "900 K": [12, 12, 13, 13]}, "seebeck_mass_in_electron_masses": {"300 K": [7.7, 7.7, 7.7, 7.6], "600 K": [6.8, 6.8, 6.8, 6.6], "900 K": [5.9, 5.9, 5.8, 5.7]}, "highest_power_factor_over_relaxation_time_1e10_W_per_m_K2_s": {"300 K": 13, "600 K": 16, "900 K": 16}, "doping_at_that_power_factor_per_cm3": {"300 K": 9e+20, "600 K": 1e+21, "900 K": 1e+21}, "seebeck_coefficient_at_that_power_factor_microvolt_per_K": {"300 K": 180, "600 K": 238, "900 K": 269}, "gap_of_these_bands_eV": 5.02}, "structure": {"cell": {"a": 8.153, "c": 5.33}, "sites": [["Sr", "4e", 0.1651, 0.6651, 0.4932], ["Zn", "2a", 0, 0, 0], ["Ge", "4e", 0.3569, 0.8569, 0.0474], ["O", "2c", 0, 0.5, 0.8199], ["O", "4e", 0.3616, 0.8616, 0.7245], ["O", "8f", 0.082, 0.1787, 0.7931]], "relaxed_in": "r²SCAN", "starting_structure": "a measured one from the Crystallography Open Database"}, "ground_state": {"method": "r²SCAN", "program": "dft", "energy_above_hull_meV_per_atom": 0, "magnetic_order": "none"}, "notes_on_the_results": {"notes": ["The holes are so heavy that they may hop rather than move in bands, which the calculation assumes.", "The bands are r²SCAN's, corrected by a fit to HSE06's own levels at 36 k-points. Near the edges the fit misses a point that is left out of it by about 5 meV, on average.", "The bands have a gap of 5.02 eV, against a gap of 3.78 eV in r²SCAN with spin–orbit coupling.", "Within 0.3 eV of their top, the valence bands have maxima at Γ (one valley, shared by 2 bands), at Z (one valley, 0.01 eV lower), at M (one valley, 0.08 eV lower), at a point near k = (0, 0, 0.29) (2 valleys, in one spin–orbit branch, 0.11 eV lower) and further off at other points. Here k is in the reciprocal axes of the conventional cell. Valleys with a barrier of under 15 meV between them count as one. Where the coupling parts the spins, a valley that is named for a point may lie beside it. Where two bands cross, the interpolation can make the crossing look like a valley.", "The sums count the calculated bands' states within 1.2 eV of the band edges, with BoltzTraP2's limit on the Fermi function's argument (fd._FD_XMAX) set to 60. For the second set, our script finds the mean squared velocity at each energy in bins of 0.005 meV, on up to eight randomly shifted k-meshes.", "BoltzTraP2 interpolated the bands from 258 k-points that symmetry leaves distinct, and misses further points near the edges by about 2 meV. The crystal's lattice planes lie up to 8.2 Å apart, so each k-point near a band edge was put on a line of 20 across the zone, at right angles to those planes. As a check, the sums were repeated with lines of half as many, with other random shifts. That changes the given tables of Seebeck coefficients and conductivities by 2% or less, with a coefficient's size taken as at least 86 μV/K and at most 500.", "The highest power factor is sought among the dopings of 10¹⁷ to 10²¹ per cm³ that give the coefficient the carriers' own sign, and leave the Fermi level within 0.5 eV of the gap. At 600 and 900 K it is still rising at one of those limits."]}, "run_times": {"this_property": ["r²SCAN+SOC single point with band energies, 4 runs (24 atoms, 24 k-points): from 20 s (bands at 6 k-points) to 73 s (bands at 54 k-points) on 16 vCPUs, summing to 2.5 min.", "Gaussian-process model of a hybrid's correction to the bands, 3 runs: 1 to 3 s each on 4 vCPUs (AMD EPYC), summing to 5 s.", "HSE06+SOC single point with band energies, 4 runs (24 atoms, 12 k-points, light settings): from 97 s (bands at 6 k-points) to 2.4 min (bands at 9 k-points) on 32 vCPUs (AMD EPYC), summing to 8.2 min.", "r²SCAN+SOC single point with band energies, 3 runs (24 atoms, 24 k-points, bands at 71 k-points): 83 s to 2.1 min each on 16 vCPUs (Intel Xeon), summing to 5.3 min.", "BoltzTraP2, band interpolation and Boltzmann transport, 2 runs (24 atoms, 40 bands): 37 s (258 irreducible k-points) and 38 s (139 irreducible k-points) on 4 vCPUs (AMD EPYC).", "BoltzTraP2, band interpolation and search for valleys (24 atoms, 40 bands, 51 irreducible k-points): 3 s on 4 vCPUs (AMD EPYC).", "Together these used 6.6 vCPU-hours."]}}